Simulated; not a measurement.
{"series": "In in place of Si at the dislocations of 4H-SiC", "what_changes": "the dislocation", "about": "These values are gathered from the members' own records, and the series may have further members that aren't given here. A pair of members is compared in the methods that have both. The methods disagree on it if two put it in opposite orders, each by more than any stated margin, and it's otherwise too close to tell if one is within that margin. Signs are counted likewise. A percentage is null where the mean size is within the margin. Agreement between methods doesn't show that they're right.", "quantities": [{"quantity": "the binding energy at the best place found, with the Fermi level at mid-gap unless a note says otherwise, in eV (positive for attraction)", "methods_and_checks": ["Plane-wave PAW DFT, on periodic arrays of dislocations 1 to 4 nm apart. r²SCAN relaxed the structures, and the other methods are single points. This kind of calculation missed its small check against measurements. In Si, r²SCAN binds neutral O 44% and neutral B 90% more strongly than measured, and neutral Au 53% more weakly, though measurements average over sites. A weaker check of sites, mostly against images of nitride alloys, passed with 9 of 10: in eight cases in GaN, AlN and diamond (four from one experiment) r²SCAN puts the solute on the observed side of the core, as its size alone would, and in GaN it picks the dislocation that gathers more Al, but not the one that gathers more Mg. Binding energies in other hosts, and the charge levels, are unchecked."], "members": [{"member": "basal 30° Shockley partial (C core)", "note": "Its charge is −1 at the core and −1 in the perfect crystal.", "r²SCAN": 0.93, "HSE06": 0.92, "dielectric-dependent r²SCAN hybrid": 0.94}, {"member": "basal 30° Shockley partial (Si core)", "note": "Its charge is −1 at the core and −1 in the perfect crystal.", "r²SCAN": 0.76, "HSE06": 0.74, "dielectric-dependent r²SCAN hybrid": 0.78}, {"member": "basal 90° Shockley partial (C core; double period)", "note": "Its charge is −1 at the core and −1 in the perfect crystal.", "r²SCAN": 1.17, "HSE06": 1.14, "dielectric-dependent r²SCAN hybrid": 1.2}, {"member": "basal 90° Shockley partial (C core; single period)", "note": "Its charge is −1 at the core and −1 in the perfect crystal.", "r²SCAN": 1.12, "HSE06": 1.1, "dielectric-dependent r²SCAN hybrid": 1.15}, {"member": "basal 90° Shockley partial (Si core; double period)", "note": "Its charge is −1 at the core and −1 in the perfect crystal.", "r²SCAN": 1.22, "HSE06": 1.21, "dielectric-dependent r²SCAN hybrid": 1.25}, {"member": "basal 90° Shockley partial (Si core; single period)", "note": "Its charge is −1 at the core and −1 in the perfect crystal. Its record lists doubts.", "r²SCAN": 1.04, "HSE06": 1.03, "dielectric-dependent r²SCAN hybrid": 1.07}, {"member": "Frank partial of vacancy type (C core)", "note": "Its charge is 0 at the core and −1 in the perfect crystal. Its record lists doubts.", "r²SCAN": 2.48, "HSE06": 2.63, "dielectric-dependent r²SCAN hybrid": 2.55}, {"member": "Frank partial of vacancy type (Si core)", "note": "Its charge is 0 at the core and −1 in the perfect crystal. Its record lists doubts.", "r²SCAN": 2.08, "HSE06": 2.16, "dielectric-dependent r²SCAN hybrid": 2.12}, {"member": "threading edge (a-type) dislocation", "note": "Its charge is −1 at the core and −1 in the perfect crystal. In r²SCAN the clean cell would itself take up charge at that Fermi level, so the neutral line isn't the true reference there. Its record lists other doubts.", "r²SCAN": 3.09, "HSE06": 3.1, "dielectric-dependent r²SCAN hybrid": 3.05}], "agreement": {"margin": 0.03, "all methods": {"on_each_member's_sign": {"agree": 9, "disagree": 0}, "on_each_pair's_order": {"agree": 36, "disagree": 0}}, "HSE06 against r²SCAN": {"on_each_member's_sign": {"agree": 9, "disagree": 0}, "on_each_pair's_order": {"agree": 36, "disagree": 0}, "mean_difference": 0.0156, "mean_absolute_difference_as_percent_of_the_mean_size": 2.4, "mean_absolute_difference_in_changes_between_members_as_percent_of_their_mean_size": 6.7}, "dielectric-dependent r²SCAN hybrid against r²SCAN": {"on_each_member's_sign": {"agree": 9, "disagree": 0}, "on_each_pair's_order": {"agree": 36, "disagree": 0}, "mean_difference": 0.0244, "mean_absolute_difference_as_percent_of_the_mean_size": 2.2, "mean_absolute_difference_in_changes_between_members_as_percent_of_their_mean_size": 3.4}}}]}